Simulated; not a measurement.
{"formula": "Ca4Ga2N", "space_group": "I4_1/amd", "property": "optical response and colour of a metal", "method": {"name": "r²SCAN", "program": "dft", "known_error": "In our tests on 21 metals, its reflectance near 633 nm missed the measured one by 4 percentage points in the median, but by 19 to 28 in copper, TiN and AuAl₂, and in an earlier test by 38 in VN."}, "notes": ["The spectrum is that of independent particles, without local fields or spin–orbit coupling. The free electrons' damping isn't calculated, but taken as 0.1 eV. The transitions between bands are smeared by 0.1 eV, and their lifetimes, which would smooth peaks and dips, are left out.", "A reflectance is a flat surface's at normal incidence, and the colour is that of its mirror reflection in daylight. They and ε are means over polarisations. The film is free-standing and has that mean ε, and the sunlight is AM1.5G. The sphere is far smaller than the wavelength, and a value for a range is a mean over photon energy. The dip is the lowest clear local minimum from 390 to 750 nm, and its place is only rough.", "The lowest plasmon is taken as the first energy at which ε₁ rises through zero with an ε₂ under 2, or under 5 if that zero is sharp. The strongest peak of energy loss can lie far higher. Over 8 eV ε₁ often grazes zero, so the plasmon can be many eV wide, and another zero could have counted. Its energy hasn't been tested against measurement."], "structure": {"origin_choice": 2, "cell": {"a": 4.779, "c": 28.157}, "sites": [["Ca", "8e", 0, 0.25, 0.1243], ["Ca", "8e", 0, 0.25, 0.7917], ["Ga", "8e", 0, 0.25, 0.2819], ["N", "4a", 0, 0.75, 0.125]], "relaxed_in": "r²SCAN", "starting_structure": "a calculated one, made by putting other elements into a structure from the Materials Project or the Crystallography Open Database and relaxing it with the learned potential PET-OMat"}, "values": {"unscreened_plasma_energy_of_free_electrons_eV": 2.48, "least_unscreened_plasma_energy_over_polarisations_eV": 1.6, "polarisation_of_plasmon_and_onset": "across c", "lowest_plasmon_eV": 11.05, "interband_onset_eV": null, "reflectance_percent": {"450 nm": 44, "550 nm": 45, "633 nm": 48, "650 nm": 48}, "permittivity_at_633_nm": {"ε1": 3.8, "ε2": 17}, "dip_in_reflectance": {"wavelength_nm": 450, "reflectance_percent": 44}, "interband_ε2": {"0.5 eV": 3.9, "0.75 eV": 5.9, "1 eV": 9.9, "1.25 eV": 15, "1.5 eV": 19, "2 eV": 16, "3 eV": 11, "5 eV": 4.9}, "colour_CIELAB": {"L*": 74, "a*": 0, "b*": 1, "C*": 1}, "sunlight_absorbed_by_an_opaque_piece_percent": 54, "daylight_through_a_10_nm_film_percent": 30, "width_of_hyperbolic_range_eV": 0.1, "absorption_of_a_small_sphere_in_water_um2_per_um3": {"400 to 700 nm": 18, "700 to 1350 nm": 4.7}, "mean_interband_ε2_from_800_to_2500_nm": 11}, "ground_state": {"method": "r²SCAN", "program": "dft", "energy_above_hull_meV_per_atom": 5, "magnetic_order": "none"}, "notes_on_the_results": {"notes": ["The free electrons' plasma energy is 2.48 eV (2.8 across c and 1.6 along c). The plasmon is given for light polarised across c, where the crystal conducts best. That polarisation's ε₁ first rises through zero at 0.63 eV, but with an ε₂ of 8.6 that is too damped to count as a plasmon. The lowest zero that is sharp, or has little loss, is the plasmon at 11.05 eV.", "Up to 8 eV, the mean ε₂ of the transitions between bands has a local peak of 20 at 1.5 eV. For light polarised across c, the ε₂ of the transitions between bands is already over 1 at 0.3 eV, the lowest energy that is looked at, so no onset is given. A clear window, in which it stays under 1 just above the plasmon, is looked for only where the plasmon lies under 5 eV.", "At 633 nm, by axis, ε is 1.4 + 19i across c and 8.7 + 13i along c. Depending on the polarisation, it reflects 51% across c and 41% along c, a contrast of 10 points.", "The absorption of a small sphere of it in water has no strong, clear peak between 0.5 and 5 eV, but rises to 96 μm² per μm³ by 5 eV. The sphere's plasmon needs ε₁ near −3.5 and a small ε₂.", "From 0.41 eV to 0.51 eV the crystal is hyperbolic: ε₁ is negative for one polarisation and positive for another, and in both larger in size than ε₂. The loss matters least at 0.44 eV, where ε is −20 + 14i across c and 8.2 + 5.1i along c. Its lower end is set by the positive ε₁, and just beyond it ε is 5.4 + 6.0i along c. Its upper end is set by the negative ε₁, and just beyond it ε is −9.4 + 10i across c."]}, "run_times": {"this_property": ["r²SCAN single point with independent-particle optics (14 atoms, 243 k-points, 202 bands, k·p interpolation between the k-points): 2.8 min on 4 vCPUs (AMD EPYC)."]}}